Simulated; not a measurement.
{"series": "Responses to fields and strains: Fluorite oxides with 1 Mg on cation sites, 1 anion vacancy and 1 uncompensated anion vacancy, in a cell of 32 formula units, stress-free", "what_changes": "the host", "about": "These values are gathered from the members' own records, and the series may have further members that aren't given here. A pair of members is compared in the methods that have both. The methods disagree on it if two put it in opposite orders, each by more than any stated margin, and it's otherwise too close to tell if one is within that margin. Signs are counted likewise. A percentage is null where the mean size is within the margin. Agreement between methods doesn't show that they're right.", "quantities": [{"quantity": "the polar phase's mean static permittivity", "methods_and_checks": ["DFT, for one domain at 0 K, from structures that the learned potential PET-MAD proposed. Each functional has its own relaxations. Against measurements, the static permittivity of stress-free cells in r²SCAN+rVV10 had errors of −31 to +145% (8 values) in HfO2 and its alloys and −11 to +27% (6 values) in ZrO2 and its alloys."], "members": [{"member": "Hf0.5Zr0.5O2", "r²SCAN+rVV10": 23.7, "r²SCAN": 24.5, "PBEsol": 25.2, "LDA": 23.5, "HSE06": 23.7}, {"member": "HfO2", "r²SCAN+rVV10": 20.9, "r²SCAN": 21.5, "PBEsol": 22.2, "LDA": 21.1, "HSE06": 20.7}, {"member": "ZrO2", "r²SCAN+rVV10": 25.3, "r²SCAN": 26.0, "PBEsol": 26.6, "LDA": 25.1, "HSE06": 25.0}], "agreement": {"margin": 0.2, "all methods": {"on_each_member's_sign": {"agree": 3, "disagree": 0}, "on_each_pair's_order": {"agree": 3, "disagree": 0}}, "r²SCAN against r²SCAN+rVV10": {"on_each_member's_sign": {"agree": 3, "disagree": 0}, "on_each_pair's_order": {"agree": 3, "disagree": 0}, "mean_difference": 0.7, "mean_absolute_difference_as_percent_of_the_mean_size": 3.0, "mean_absolute_difference_in_changes_between_members_as_percent_of_their_mean_size": 4.5}, "PBEsol against r²SCAN+rVV10": {"on_each_member's_sign": {"agree": 3, "disagree": 0}, "on_each_pair's_order": {"agree": 3, "disagree": 0}, "mean_difference": 1.37, "mean_absolute_difference_as_percent_of_the_mean_size": 5.9, "mean_absolute_difference_in_changes_between_members_as_percent_of_their_mean_size": 4.5}, "LDA against r²SCAN+rVV10": {"on_each_member's_sign": {"agree": 3, "disagree": 0}, "on_each_pair's_order": {"agree": 3, "disagree": 0}, "mean_difference": -0.0667, "mean_absolute_difference_as_percent_of_the_mean_size": 0.9, "mean_absolute_difference_in_changes_between_members_as_percent_of_their_mean_size": 9.1}, "HSE06 against r²SCAN+rVV10": {"on_each_member's_sign": {"agree": 3, "disagree": 0}, "on_each_pair's_order": {"agree": 3, "disagree": 0}, "mean_difference": -0.167, "mean_absolute_difference_as_percent_of_the_mean_size": 0.7, "mean_absolute_difference_in_changes_between_members_as_percent_of_their_mean_size": 6.8}}}, {"quantity": "the polar phase's e33, in C/m²", "methods_and_checks": ["DFT, for one domain at 0 K, from structures that the learned potential PET-MAD proposed. Each functional has its own relaxations. Signs are for an axis along the polarisation, as counted from the fluorite structure. This quantity wasn't checked against measurements in HfO2 or ZrO2."], "members": [{"member": "Hf0.5Zr0.5O2", "r²SCAN+rVV10": -1.23, "r²SCAN": -1.04, "PBEsol": -1.14, "LDA": -1.4, "HSE06": -0.93}, {"member": "HfO2", "r²SCAN+rVV10": -1.34, "r²SCAN": -1.23, "PBEsol": -1.29, "LDA": -1.44, "HSE06": -1.24}, {"member": "ZrO2", "r²SCAN+rVV10": -1.65, "r²SCAN": -1.46, "PBEsol": -1.56, "LDA": -1.83, "HSE06": -1.36}], "agreement": {"margin": 0.015, "all methods": {"on_each_member's_sign": {"agree": 3, "disagree": 0}, "on_each_pair's_order": {"agree": 3, "disagree": 0}}, "r²SCAN against r²SCAN+rVV10": {"on_each_member's_sign": {"agree": 3, "disagree": 0}, "on_each_pair's_order": {"agree": 3, "disagree": 0}, "mean_difference": 0.163, "mean_absolute_difference_as_percent_of_the_mean_size": 11.6, "mean_absolute_difference_in_changes_between_members_as_percent_of_their_mean_size": 19.0}, "PBEsol against r²SCAN+rVV10": {"on_each_member's_sign": {"agree": 3, "disagree": 0}, "on_each_pair's_order": {"agree": 3, "disagree": 0}, "mean_difference": 0.0767, "mean_absolute_difference_as_percent_of_the_mean_size": 5.5, "mean_absolute_difference_in_changes_between_members_as_percent_of_their_mean_size": 9.5}, "LDA against r²SCAN+rVV10": {"on_each_member's_sign": {"agree": 3, "disagree": 0}, "on_each_pair's_order": {"agree": 3, "disagree": 0}, "mean_difference": -0.15, "mean_absolute_difference_as_percent_of_the_mean_size": 10.7, "mean_absolute_difference_in_changes_between_members_as_percent_of_their_mean_size": 19.0}, "HSE06 against r²SCAN+rVV10": {"on_each_member's_sign": {"agree": 3, "disagree": 0}, "on_each_pair's_order": {"agree": 3, "disagree": 0}, "mean_difference": 0.23, "mean_absolute_difference_as_percent_of_the_mean_size": 16.4, "mean_absolute_difference_in_changes_between_members_as_percent_of_their_mean_size": 47.6}}}, {"quantity": "the polar phase's d33 with its plane clamped, in pm/V", "methods_and_checks": ["DFT, for one domain at 0 K, from structures that the learned potential PET-MAD proposed. Each functional has its own relaxations. Signs are for an axis along the polarisation, as counted from the fluorite structure. This quantity wasn't checked against measurements in HfO2 or ZrO2."], "members": [{"member": "Hf0.5Zr0.5O2", "r²SCAN+rVV10": -3.24, "r²SCAN": -2.72, "PBEsol": -3.14, "LDA": -3.71, "HSE06": -2.33}, {"member": "HfO2", "r²SCAN+rVV10": -3.41, "r²SCAN": -3.11, "PBEsol": -3.44, "LDA": -3.69, "HSE06": -3.12}, {"member": "ZrO2", "r²SCAN+rVV10": -4.54, "r²SCAN": -3.98, "PBEsol": -4.44, "LDA": -5.06, "HSE06": -3.56}], "agreement": {"margin": 0.05, "all methods": {"on_each_member's_sign": {"agree": 3, "disagree": 0}, "on_each_pair's_order": {"agree": 2, "disagree": 0, "too_close_to_tell": 1}}, "r²SCAN against r²SCAN+rVV10": {"on_each_member's_sign": {"agree": 3, "disagree": 0}, "on_each_pair's_order": {"agree": 3, "disagree": 0}, "mean_difference": 0.46, "mean_absolute_difference_as_percent_of_the_mean_size": 12.3, "mean_absolute_difference_in_changes_between_members_as_percent_of_their_mean_size": 20.0}, "PBEsol against r²SCAN+rVV10": {"on_each_member's_sign": {"agree": 3, "disagree": 0}, "on_each_pair's_order": {"agree": 3, "disagree": 0}, "mean_difference": 0.0567, "mean_absolute_difference_as_percent_of_the_mean_size": 2.1, "mean_absolute_difference_in_changes_between_members_as_percent_of_their_mean_size": 10.0}, "LDA against r²SCAN+rVV10": {"on_each_member's_sign": {"agree": 3, "disagree": 0}, "on_each_pair's_order": {"agree": 2, "disagree": 0, "too_close_to_tell": 1}, "mean_difference": -0.423, "mean_absolute_difference_as_percent_of_the_mean_size": 11.3, "mean_absolute_difference_in_changes_between_members_as_percent_of_their_mean_size": 18.5}, "HSE06 against r²SCAN+rVV10": {"on_each_member's_sign": {"agree": 3, "disagree": 0}, "on_each_pair's_order": {"agree": 3, "disagree": 0}, "mean_difference": 0.727, "mean_absolute_difference_as_percent_of_the_mean_size": 19.5, "mean_absolute_difference_in_changes_between_members_as_percent_of_their_mean_size": 53.1}}}, {"quantity": "the tetragonal phase's mean static permittivity", "methods_and_checks": ["DFT, for one domain at 0 K, from structures that the learned potential PET-MAD proposed. Each functional has its own relaxations. Against measurements, the static permittivity of stress-free cells in r²SCAN+rVV10 had errors of −31 to +145% (8 values) in HfO2 and its alloys and −11 to +27% (6 values) in ZrO2 and its alloys."], "members": [{"member": "Hf0.5Zr0.5O2", "note": "Its own record lists a doubt. In r²SCAN+rVV10 the tetragonal cell would deform if it were wholly free, so its permittivity is only that of a held cell. The other methods weren't tested for that. The tetragonal phase's ions don't respond linearly to fields of ±1 MV/cm in r²SCAN+rVV10, so its linear values may hold only for much smaller ones. The tetragonal phase's atoms moved further after its cell was relaxed, which leaves a stress of 0.3 GPa in r²SCAN+rVV10.", "LDA": 47.0}, {"member": "HfO2", "note": "In r²SCAN+rVV10, r²SCAN, PBEsol and HSE06 the tetragonal cell has distorted with the cell's own period, and only 39 to 69% of the Hf and Zr that could have eight bonds keep them. That can halve its permittivity. The other methods are in a less distorted form. In r²SCAN+rVV10 the tetragonal cell would deform if it were wholly free, so its permittivity is only that of a held cell. The other methods weren't tested for that. The tetragonal phase's ions don't respond linearly to fields of ±1 MV/cm in r²SCAN+rVV10, so its linear values may hold only for much smaller ones. The tetragonal phase's atoms moved further after its cell was relaxed, which leaves a stress of 2.1 GPa in r²SCAN and 0.8 GPa in LDA.", "PBEsol": 51.1, "LDA": 54.1, "HSE06": 61.5}, {"member": "ZrO2", "r²SCAN+rVV10": 44.6, "r²SCAN": 50.6, "PBEsol": 48.0, "LDA": 39.1, "HSE06": 47.6}]}, {"quantity": "the monoclinic phase's mean static permittivity", "methods_and_checks": ["DFT, for one domain at 0 K, from structures that the learned potential PET-MAD proposed. Each functional has its own relaxations. Against measurements, the static permittivity of stress-free cells in r²SCAN+rVV10 had errors of −31 to +145% (8 values) in HfO2 and its alloys and −11 to +27% (6 values) in ZrO2 and its alloys."], "members": [{"member": "Hf0.5Zr0.5O2", "r²SCAN+rVV10": 18.3, "r²SCAN": 18.6, "PBEsol": 19.2, "LDA": 18.3, "HSE06": 17.9}, {"member": "HfO2", "r²SCAN+rVV10": 17.1, "r²SCAN": 17.4, "PBEsol": 18.0, "LDA": 17.3, "HSE06": 16.8}, {"member": "ZrO2", "r²SCAN+rVV10": 19.3, "r²SCAN": 19.6, "PBEsol": 20.2, "LDA": 19.1, "HSE06": 18.9}], "agreement": {"margin": 0.2, "all methods": {"on_each_member's_sign": {"agree": 3, "disagree": 0}, "on_each_pair's_order": {"agree": 3, "disagree": 0}}, "r²SCAN against r²SCAN+rVV10": {"on_each_member's_sign": {"agree": 3, "disagree": 0}, "on_each_pair's_order": {"agree": 3, "disagree": 0}, "mean_difference": 0.3, "mean_absolute_difference_as_percent_of_the_mean_size": 1.6, "mean_absolute_difference_in_changes_between_members_as_percent_of_their_mean_size": 0.0}, "PBEsol against r²SCAN+rVV10": {"on_each_member's_sign": {"agree": 3, "disagree": 0}, "on_each_pair's_order": {"agree": 3, "disagree": 0}, "mean_difference": 0.9, "mean_absolute_difference_as_percent_of_the_mean_size": 4.9, "mean_absolute_difference_in_changes_between_members_as_percent_of_their_mean_size": 0.0}, "LDA against r²SCAN+rVV10": {"on_each_member's_sign": {"agree": 3, "disagree": 0}, "on_each_pair's_order": {"agree": 3, "disagree": 0}, "mean_difference": 0.0, "mean_absolute_difference_as_percent_of_the_mean_size": 0.7, "mean_absolute_difference_in_changes_between_members_as_percent_of_their_mean_size": 18.2}, "HSE06 against r²SCAN+rVV10": {"on_each_member's_sign": {"agree": 3, "disagree": 0}, "on_each_pair's_order": {"agree": 3, "disagree": 0}, "mean_difference": -0.367, "mean_absolute_difference_as_percent_of_the_mean_size": 2.0, "mean_absolute_difference_in_changes_between_members_as_percent_of_their_mean_size": 4.5}}}]}